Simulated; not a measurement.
{"series": "Guests making the same hops into vacancies of amorphous Ti₃₅Al₁₅N₅₀, in which only the guest changes", "guest": "Be", "host": "amorphous Ti₃₅Al₁₅N₅₀", "what": "One Be atom on a site of Ti, hopping into a vacancy of that site's element beside it. A real glass needn't diffuse by vacancies, which can close up, above all when it's warm.", "method": "Plane-wave PAW DFT in our DFT code, in neutral cells at the host's own lattice, with a Gaussian smearing of 0.1 eV and no vibrational terms. r²SCAN relaxed the atoms to about 0.025 eV/Å, and ran climbing-image elastic bands to 0.06, at the one k-point (¼, ¼, ¼) and without the program's default test that a top has only one unstable direction. Its energies are single points with a search for lower electronic states, on a shifted 2×2×2 mesh, with a smooth cutoff centred on 510 eV, and are extrapolated to no smearing. PBEsol and RPBE have the same structures, scaled to the host's volume in that functional, with no relaxation or search of their own, so a very low barrier can come out negative. They start from r²SCAN's state, or for a foreign guest from V to Ni afresh, with a moment on it.", "search": "The learned potential PET-MAD-S 1.6 tried 24 random vacancies, each with up to three of its nearest like atoms. 23 stayed open at both ends of a hop with a barrier, and each took its easiest such hop. r²SCAN ran 12 of them for the host's own atom, and these are among those that it confirmed. So they aren't a fair sample of all its sites, and probably favour that atom over a guest. A guest starts from that atom's band. The potential also relaxed three bowed paths for it, and r²SCAN ran the lowest that went another way, if that was about as low. Other neighbours' hops, and the vacancy's way back round the guest, weren't tried.", "definitions": "The substitution energy is that of exchanging a host atom for the guest, with both elements as reservoirs. It and the binding count from any lower state to which the host relaxed once its atom was put back (host_settled_by_eV). A vacancy's formation energy is against its own element too. The binding is positive where the guest makes the vacancy cheaper to form. The barrier is the path's top over its start. The activation over the host's own atom is the guest's barrier, less that atom's on the same hop and less the binding. An element's reference is its crystal, relaxed in each functional: hexagonal close-packed Be; hexagonal close-packed Ti. A rate is (kT/h) exp(−barrier/kT), with that prefactor assumed, for a guest that is already at the start. It ignores the hop back, and so is no rate of diffusion. Neighbours lie within 0.45 Å of the sum of the two covalent radii. Charges and volumes are Bader's, and are null where the program warned of unstable basins at or beside the guest, and for Be, whose charges proved erratic. Moments are Hirshfeld's, and in a host that is otherwise no magnet a small one on the cell alone may be an artefact. atoms_near lists those within 3.6 Å of the guest, by their x, y and z from it in Å. band is at the one k-point, and gives each image's distance of the guest from its start in Å, and its energy in eV. Of the other bands, an unfinished one was usually stopped as too high, so its top is no saddle, and one to no well ends under 0.05 eV below its top. band's_warnings are the program's own codes. estimated_change_at_a_relaxed_volume_eV comes from the pressures and the bulk modulus, and isn't included in any value.", "lab_check": "This sort of host hasn't been checked. In metallic glasses, changes between guests in the main method's mean activation over the host's own atom missed those in measured activation energies of diffusion by 105% of their size.", "known_errors": "Sites differ, and one guest's barriers in one host scatter by a median 60% of their mean. A missed path leaves a barrier too high. Twice as many bowed paths from another seed moved 48 barriers by a mean of 0.000 eV (0.0% of their mean size). Going from the one k-point to the mesh moved 1309 barriers of voids and vacancies by a mean of 0.05 eV (5% of their mean size), and a 3×3×3 mesh then moved 16 voids' barriers by a mean of 0.02 eV (1% of their mean size). VASP's r²SCAN, on the same structures, differed from 23 barriers by a mean of 0.005 eV (0.5% of their mean size). The test of a top's order left 13 voids' barriers unchanged, 12 of them in metallic glasses. Three more, in trial cells of nitrides, gave no comparison, as the repeat found a lower start. No larger cell was tried.", "the_host": {"cells": "3 periodic cells with no surface, chosen from four or five for a low energy and no strong Bragg peak, though so small a cell can be partly ordered or demixed. Learned potentials quenched them from the melt (NEP89, under 1 GPa, at about 400 K/ps; PET-MAD-S 1.6 at about 200 K/ps), with springs to keep hot anions from pairing. The learned PET-MAD-S 1.6 annealed each briefly and kept whichever of 430 or more local disturbances, swaps of unlike atoms among them, lowered it, and r²SCAN relaxed it to about zero stress. Such a glass can still settle further, and a deposited film can be more porous, less pure or crystalline.", "atoms_in_a_cell": {"Al": 18, "N": 60, "Ti": 42}, "in_r²SCAN_without_spin": {"density_g_cm3": 4.16, "one_cell's_rough_bulk_modulus_GPa": 170, "states_at_the_Fermi_level_per_eV_and_atom": 0.29, "mean_Bader_charges_e": {"Al": 2.34, "N": -1.94, "Ti": 1.77}}}, "over_the_hops": {"on_Ti_sites": {"substitution_energy_eV": {"count": 4, "mean": {"r²SCAN": 1.37, "PBEsol": 1.63, "RPBE": 1.2}, "r²SCAN's_range": [0.63, 2.28], "r²SCAN's_standard_error": 0.35, "methods'_agreement_beyond_0.05_eV": {"on_each_member's_sign": {"agree": 4, "disagree": 0}, "on_each_pair's_order": {"agree": 6, "disagree": 0}}}, "binding_to_the_vacancy_eV": {"count": 1, "mean": {"r²SCAN": -0.51, "PBEsol": -0.45, "RPBE": -0.47}, "methods'_agreement_beyond_0.05_eV": {"on_each_member's_sign": {"agree": 1, "disagree": 0}}}, "barrier_eV": {"count": 1, "mean": {"r²SCAN": 0.29, "PBEsol": 0.25, "RPBE": 0.34}, "methods'_agreement_beyond_0.05_eV": {"on_each_member's_sign": {"agree": 1, "disagree": 0}}}, "activation_over_the_host's_own_atom_eV": {"count": 1, "mean": {"r²SCAN": 0.18, "PBEsol": -0.02, "RPBE": 0.29}, "methods'_agreement_beyond_0.05_eV": {"on_each_member's_sign": {"agree": 0, "disagree": 0, "too_close_to_tell": 1}}}}}, "hops": [{"hop": 1, "cell": 1, "between_sites_of": "Ti", "no_barrier": "The guest hardly rests at its start, as its path rises by under 0.05 eV, on the band or in the single points.", "no_binding": "The pair falls from its start with hardly any barrier, so that is no resting place.", "substitution_energy_eV": {"r²SCAN": 1.06, "PBEsol": 1.29, "RPBE": 0.94}, "barrier_of_the_host's_own_atom_eV": {"r²SCAN": 0.31, "PBEsol": 0.4, "RPBE": 0.37}, "vacancy's_formation_energy_with_no_guest_eV": {"r²SCAN": 3.22, "RPBE": 2.9}, "in_r²SCAN": {"with_no_vacancy": {"distance_from_the_site_Å": 0.4, "neighbours": {"N": {"count": 4, "shortest_Å": 1.76, "mean_Å": 1.83}, "Ti": {"count": 4, "shortest_Å": 2.54, "mean_Å": 2.65}}, "charge_e": null, "moment_μB": 0.0}, "at_the_start": {"neighbours": {"N": {"count": 3, "shortest_Å": 1.69, "mean_Å": 1.74}, "Ti": {"count": 4, "shortest_Å": 2.51, "mean_Å": 2.75}}, "charge_e": null, "moment_μB": 0.0, "cell's_moment_μB": 0.1, "atoms_near": "N 0.31 1.54 0.63; N -0.30 -1.09 -1.30; N 0.06 -1.06 1.47; Ti -0.75 -2.38 0.23; Ti 0.04 0.61 2.59; N 2.76 -0.15 0.26; Ti 2.17 1.60 0.98; N -2.64 0.83 -1.02; Ti 2.04 -1.22 1.77; Al 0.24 -0.60 -3.09; Al -2.09 -1.34 -2.20; N -2.66 -2.14 0.04; N 2.10 0.68 2.71; N -1.59 1.74 2.62; Ti -0.60 3.17 1.50"}}}, {"hop": 2, "cell": 1, "between_sites_of": "Ti", "no_barrier": "The guest hardly rests at its start, as its path rises by under 0.05 eV, on the band or in the single points.", "no_binding": "The pair falls from its start with hardly any barrier, so that is no resting place.", "substitution_energy_eV": {"r²SCAN": 2.28, "PBEsol": 2.36, "RPBE": 2.05}, "barrier_of_the_host's_own_atom_eV": {"r²SCAN": 0.92, "PBEsol": 0.98, "RPBE": 0.81}, "in_r²SCAN": {"with_no_vacancy": {"distance_from_the_site_Å": 0.6, "neighbours": {"Al": {"count": 2, "shortest_Å": 2.49, "mean_Å": 2.5}, "N": {"count": 3, "shortest_Å": 1.75, "mean_Å": 1.82}, "Ti": {"count": 3, "shortest_Å": 2.51, "mean_Å": 2.74}}, "charge_e": null, "moment_μB": 0.0}, "at_the_start": {"neighbours": {"Al": {"count": 2, "shortest_Å": 2.42, "mean_Å": 2.5}, "N": {"count": 3, "shortest_Å": 1.8, "mean_Å": 1.86}, "Ti": {"count": 3, "shortest_Å": 2.68, "mean_Å": 2.83}}, "charge_e": null, "moment_μB": 0.0, "atoms_near": "N 1.26 -1.29 0.03; N -0.64 1.12 -1.31; N 0.48 0.64 1.77; Al 2.11 -0.16 1.17; Al -2.05 -1.55 0.15; Ti 0.36 -2.37 -1.20; Ti -1.13 -0.22 -2.60; Ti -1.26 1.01 2.48; N -2.10 2.10 1.13; N 0.60 -1.25 -2.91; Ti -1.33 2.90 -0.65; Al 2.21 2.70 -0.09; N 3.28 1.19 0.53; N 1.77 2.35 -1.98"}}}, {"hop": 3, "cell": 2, "between_sites_of": "Ti", "barrier_eV": {"r²SCAN": 0.29, "PBEsol": 0.25, "RPBE": 0.34}, "end_over_start_eV": {"r²SCAN": -1.4, "PBEsol": -1.33, "RPBE": -1.29}, "substitution_energy_eV": {"r²SCAN": 0.63, "PBEsol": 1.04, "RPBE": 0.49}, "binding_to_the_vacancy_eV": {"r²SCAN": -0.51, "PBEsol": -0.45, "RPBE": -0.47}, "activation_over_the_host's_own_atom_eV": {"r²SCAN": 0.18, "PBEsol": -0.02, "RPBE": 0.29}, "barrier_of_the_host's_own_atom_eV": {"r²SCAN": 0.62, "PBEsol": 0.72, "RPBE": 0.52}, "vacancy's_formation_energy_with_no_guest_eV": {"r²SCAN": 2.84, "PBEsol": 3.07, "RPBE": 2.36}, "log10_of_the_hop's_rate_per_s": {"100 °C": {"r²SCAN": 9.0, "PBEsol": 9.5, "RPBE": 8.3, "spread": 1.2}, "400 °C": {"r²SCAN": 11.0, "PBEsol": 11.3, "RPBE": 10.6, "spread": 0.7}}, "in_r²SCAN": {"with_no_vacancy": {"distance_from_the_site_Å": 0.8, "neighbours": {"N": {"count": 3, "shortest_Å": 1.6, "mean_Å": 1.64}, "Ti": {"count": 6, "shortest_Å": 2.42, "mean_Å": 2.72}}, "charge_e": null, "moment_μB": 0.0, "cell's_moment_μB": 1.4}, "at_the_start": {"neighbours": {"N": {"count": 3, "shortest_Å": 1.6, "mean_Å": 1.62}, "Ti": {"count": 6, "shortest_Å": 2.33, "mean_Å": 2.68}}, "charge_e": null, "moment_μB": 0.0, "atoms_near": "N 1.11 0.90 -0.71; N -0.66 0.91 1.17; N -1.03 -0.97 -0.83; Ti -0.15 0.39 -2.29; Ti 1.08 1.96 1.03; Ti -2.53 -0.05 0.79; N 0.96 -2.58 0.13; Ti -0.03 -0.14 2.76; N -1.37 -1.31 2.01; Ti -0.94 -2.61 0.76; Ti 0.34 -2.50 -1.63; N 1.86 0.64 2.32; N -1.73 1.57 -2.25; Al 1.49 2.49 -1.57; N 0.97 -1.15 -3.00; Al -2.67 -1.66 -1.36; N -0.03 3.47 -0.76; Ti -1.53 2.25 2.31; Ti -1.89 2.93 -0.79"}, "at_the_top": {"neighbours": {"N": {"count": 2, "shortest_Å": 1.57, "mean_Å": 1.59}, "Ti": {"count": 3, "shortest_Å": 2.53, "mean_Å": 2.67}}, "charge_e": null, "moment_μB": 0.0, "cell's_moment_μB": 0.8, "atoms_near": "N 0.15 1.50 -0.44; N -0.08 -1.59 0.24; N -2.25 -0.31 -0.61; Ti -1.37 1.08 -1.83; Ti -0.93 -1.83 -1.51; N -0.28 -0.41 -2.73; Ti -2.12 -1.78 0.94; N -1.92 1.77 1.36; N 0.63 1.36 2.54; Al 2.28 0.93 1.64; Ti -0.31 2.79 1.13; N 3.13 0.62 -0.06; Ti -1.21 0.64 2.91; Al 0.44 3.10 -1.35; N -2.59 -0.53 2.22; Ti 1.02 -3.38 -0.04"}, "moving_most_across_the_top": "the guest", "at_the_end": {"neighbours": {"N": {"count": 3, "shortest_Å": 1.64, "mean_Å": 1.67}, "Ti": {"count": 2, "shortest_Å": 2.65, "mean_Å": 2.77}}, "charge_e": null, "moment_μB": 0.0}, "jump_Å": 3.21, "neighbours_left_behind": 7, "other_atoms_that_moved_over_1_Å": [], "band": [[0.0, 0.0], [0.5, 0.2], [1.0, 0.16], [1.4, 0.32], [1.9, 0.24], [2.2, -0.56], [2.2, -0.79], [2.3, -0.72], [2.6, -1.06], [3.0, -1.28], [3.2, -1.4]], "other_bands'_tops_eV": ["0.32"], "moved_with_spin": false, "rise_in_the_cell's_pressure_from_start_to_top_GPa": -0.74, "estimated_change_at_a_relaxed_volume_eV": {"barrier": -0.02}}}, {"hop": 4, "cell": 3, "between_sites_of": "Ti", "no_barrier": "From both sites the guest relaxed to within 1 Å of one place, so it makes no hop between them.", "no_binding": "The guest's places with and without the vacancy are 2.0 Å apart, so the difference between two sites would count as binding.", "substitution_energy_eV": {"r²SCAN": 1.53, "PBEsol": 1.82, "RPBE": 1.33}, "barrier_of_the_host's_own_atom_eV": {"r²SCAN": 0.59, "PBEsol": 0.45, "RPBE": 0.56}, "vacancy's_formation_energy_with_no_guest_eV": {"r²SCAN": 2.75, "PBEsol": 3.31, "RPBE": 2.3}, "in_r²SCAN": {"with_no_vacancy": {"distance_from_the_site_Å": 0.8, "neighbours": {"Al": {"count": 2, "shortest_Å": 2.31, "mean_Å": 2.44}, "N": {"count": 3, "shortest_Å": 1.63, "mean_Å": 1.69}, "Ti": {"count": 1, "shortest_Å": 2.85, "mean_Å": 2.85}}, "charge_e": null, "moment_μB": 0.0, "cell's_moment_μB": 0.3}, "at_the_start": {"neighbours": {"Al": {"count": 1, "shortest_Å": 2.5, "mean_Å": 2.5}, "N": {"count": 3, "shortest_Å": 1.66, "mean_Å": 1.69}}, "charge_e": null, "moment_μB": 0.0, "cell's_moment_μB": 1.0, "atoms_near": "N -0.93 -0.90 -1.05; N 1.29 1.01 -0.37; N 0.06 0.13 1.71; Al 1.17 1.66 1.46; N -1.16 2.22 -1.09; Ti 0.73 2.78 -0.98; Ti 1.22 -1.21 2.54; Al -2.78 -0.67 -1.14; Ti -0.74 -0.61 -3.00; N -0.36 -3.17 0.26; Al -1.35 -0.35 2.89; Ti -0.12 -2.82 -1.65; N 1.62 -2.15 -1.90; Ti 2.96 0.80 -1.23; N 2.50 -1.86 1.20"}}}], "run_times": ["r²SCAN relaxations and elastic bands in our DFT code, for a hop into a vacancy, 4 runs (119 atoms): 36 to 44 s each on one H200.", "searches for lower electronic states, and single points in r²SCAN, PBEsol and RPBE, in our DFT code, 6 runs (119 to 120 atoms): 34 to 154 s each on one H200.", "a search for paths on the learned potential PET-MAD-S 1.6, 4 runs (119 atoms): 44 to 602 s each on 4 vCPUs (Intel Xeon).", "r²SCAN relaxations and elastic bands in our DFT code, for a hop into a vacancy, 4 runs (119 atoms): 18 to 58 s each on one H100.", "searches for lower electronic states, and single points in r²SCAN, PBEsol and RPBE, in our DFT code, 9 runs (119 to 120 atoms): 35 to 158 s each on one H100.", "r²SCAN relaxations in our DFT code, of a guest on the host's site, 4 runs (120 atoms): 134 to 189 s each on 8 vCPUs (AMD EPYC 9755).", "r²SCAN relaxation of an element's crystal in our DFT code, 2 runs (2 atoms): 7 to 12 s each on 8 vCPUs (AMD EPYC).", "PBEsol relaxation of an element's crystal in our DFT code, 2 runs (2 atoms): 6 to 8 s each on 8 vCPUs (AMD EPYC).", "RPBE relaxation of an element's crystal in our DFT code, 2 runs (2 atoms): 6 to 8 s each on 8 vCPUs (AMD EPYC)."]}